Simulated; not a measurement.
{"formula": "Zn2SnGeP4", "space_group": "I-4", "property": "surface energy and band edges", "of": {"face": "(1 0 1)", "terminations": ["half a plane of Zn, with P at 0.61 Å beneath it as cut", "half a plane of Zn, with P at 0.72 Å beneath it as cut"]}, "method": {"name": "r²SCAN on a slab, with HSE06 for the band edges that are marked so", "program": "dft", "known_error": "We haven't tested such a face's values against measurement."}, "notes": ["The surface stress is rough: in our test on one face of a metal, it went from 0.8 to 1.9 N/m with the mesh and the thickness.", "The cut leaves half of one plane on each side, and a face that ends in a whole plane can have very different values.", "The cut breaks 8.8 Zn–P (2.36 to 2.39 Å) and 2.9 Sn–P (2.51 Å) bonds per nm², for the two new faces together.", "The slab's two sides differ, so its energy and stress are their means, and any pair of numbers is in the order of the terminations.", "The slab is bare and stoichiometric. A learned potential (PET-OMat) chose its cut and starting positions, from which r²SCAN relaxed it, with its middle held. A reconstruction may have been missed.", "The values leave out spin–orbit coupling.", "The remaining notes are on the crystal's structure and ground state.", "The gap in r²SCAN is typically 20 to 30% too narrow, by our tests."], "caution": "Some of these results are doubtful; see the notes after them.", "values": {"mean_surface_energy_J_per_m2": 1.03, "ionisation_energy_eV": null, "electron_affinity_eV": null, "mean_tensile_surface_stress_averaged_over_directions_N_per_m": 1.3, "outer_atoms_move_out_from_slab_middle_A": [{"Zn": -0.89}, {"Zn": -0.81}]}, "structure": {"cell": {"a": 5.548, "c": 11.036}, "sites": [["Zn", "2a", 0, 0, 0], ["Zn", "2c", 0, 0.5, 0.25], ["Sn", "2b", 0, 0, 0.5], ["Ge", "2d", 0, 0.5, 0.75], ["P", "8g", 0.2349, 0.2417, 0.8694]], "relaxed_in": "r²SCAN", "starting_structure": "a calculated one from the Open Quantum Materials Database", "slab": {"atoms": 80, "thickness_A": 24.8, "surface_cell": {"a": 5.55, "b": 12.35, "gamma": 90.0}}}, "ground_state": {"method": "r²SCAN", "program": "dft", "energy_above_hull_meV_per_atom": 7, "magnetic_order": "none"}, "notes_on_the_results": {"notes": ["Once relaxed, the slab seems to have an electric field inside, which tilts its levels from one face to the other. So its levels are unreliable, and aren't given as values.", "Relaxing forms new P–P bonds of 2.25 Å.", "It moves P atoms by up to 1.2 Å, so the values are of a face that has rearranged, and may no longer end as it was cut.", "The slab has no gap, because its faces have states of their own or charge passes between them. Moments or a larger reconstruction could open a gap and lower the energy.", "Another cut of this face gives 1.08 J/m², as the mean of its two sides.", "Another cut of this face gives 0.89 J/m², as the mean of its two sides."]}, "run_times": {"this_property": ["The learned potential PET-OMat, first guess at the structure, which DFT may not use (8 atoms): 9 s on 4 vCPUs (AMD EPYC).", "The learned potential PET-OMat, screening and relaxations of candidate slabs, 3 runs (at most 128 atoms): from 64 s (1 face) to 6.0 min (14 faces) on 16 vCPUs (AMD EPYC), summing to 8.6 min.", "r²SCAN single point, 34 runs: from 11 s (48 atoms, 4 k-points, cell with vacuum) to 5.9 min (80 atoms, 50 k-points, cell with vacuum) on 16 vCPUs (AMD EPYC), summing to 38 min.", "r²SCAN single point, 8 runs: from 7 s (8 atoms, 63 k-points) to 31 s (24 atoms, 9 k-points, cell with vacuum) on 4 vCPUs (AMD EPYC), summing to 2.4 min.", "r²SCAN relaxation in a fixed cell, 14 runs (cell with vacuum): from 15 s (24 atoms, 9 k-points, 7 steps) to 4.2 min (80 atoms, 21 k-points, 6 steps) on 16 vCPUs, summing to 17 min.", "r²SCAN single point with band energies, 4 runs (cell with vacuum): from 61 s (40 atoms, 9 k-points, bands at 20 k-points) to 3.5 min (64 atoms, 18 k-points, bands at 22 k-points) on 16 vCPUs, summing to 8.3 min.", "r²SCAN single point with band energies, 2 runs (8 atoms, bands at 1 k-point): 7 s (5×5×5 k-mesh) and 7 s (4×4×4 k-mesh) on 4 vCPUs (AMD EPYC).", "HSE06 single point with band energies (8 atoms, 5×5×5 k-mesh, bands at 3 k-points): 37 s on 16 vCPUs (AMD EPYC).", "HSE06 single point, 6 runs (cell with vacuum): from 2.7 min (24 atoms, 4 k-points) to 62 min (48 atoms, 8 k-points) on 16 vCPUs (AMD EPYC), summing to 2.2 h.", "Together these used 55 vCPU-hours.", "These runs were for 7 cuts of its faces together."]}}